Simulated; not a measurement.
{"formula": "CsGe2Cl5", "space_group": "I4/mcm", "property": "spin–orbit splittings at the band edges", "method": {"name": "r²SCAN with spin–orbit coupling", "program": "dft", "known_error": "In our tests on 11 semiconductors with no atom heavier than tellurium, r²SCAN's split-off energies were typically 5% under the measured ones (in Carrier and Wei, arXiv:cond-mat/0403409), while its gaps are usually too narrow, and its spin splittings have had only one test against measurement (Sakano et al., arXiv:1205.3005)."}, "notes": ["The bands, and so the gap, were made self-consistent with spin–orbit coupling, with no atom moved.", "The crystal has an inversion, which with time reversal keeps every level twofold, so no band's spins are split.", "Coordinates of k are in the reciprocal axes of the conventional cell.", "The remaining notes are on the crystal's structure and ground state.", "The gap of a halide in r²SCAN+rVV10 is typically 25 to 35% too narrow, by our tests."], "caution": "The crystal's structure or ground state is in some doubt; see the notes after the results.", "values": {"r²SCAN_gap_without_the_coupling_eV": 2.97, "r²SCAN_gap_with_the_coupling_eV": 2.96, "valence_top_at": "near k = (0.25, 0.25, 1)", "conduction_bottom_at": "Γ", "valence_spin_splitting_meV": 0, "valence_spin_splitting_coefficient_α_eV_Å": 0, "conduction_spin_splitting_meV": 0, "conduction_spin_splitting_coefficient_α_eV_Å": 0}, "structure": {"cell": {"a": 7.999, "c": 14.346}, "sites": [["Cs", "4a", 0, 0, 0.25], ["Ge", "8h", 0.2094, 0.7094, 0], ["Cl", "4c", 0, 0, 0], ["Cl", "16l", 0.1568, 0.6568, 0.3773]], "relaxed_in": "r²SCAN+rVV10", "starting_structure": "a guess, made by putting other elements into another crystal's structure, and relaxing or resizing it with learned potentials"}, "ground_state": {"method": "r²SCAN+rVV10", "program": "dft", "energy_above_hull_meV_per_atom": 15, "magnetic_order": "none"}, "notes_on_the_results": {"notes": ["Without the coupling, neither edge is a threefold level that lies clear of the other bands, so no split-off energy is given.", "The remaining notes are on the crystal's structure and ground state.", "Learned potentials relaxed some other structures of this formula and put them higher, and DFT didn't calculate them, so one may still be lower."]}, "run_times": {"this_property": ["r²SCAN single point, 2 runs (16 atoms): 16 s (3×3×3 k-mesh) and 26 s (5×5×5 k-mesh) on 4 vCPUs (Intel Xeon).", "r²SCAN single point with band energies, 2 runs (16 atoms, 3×3×3 k-mesh): 6 s (bands at 41 k-points) and 14 s (bands at 33 k-points) on 16 vCPUs.", "r²SCAN single point with band energies (16 atoms, 3×3×3 k-mesh, bands at 17 k-points): 30 s on 4 vCPUs (Intel Xeon).", "r²SCAN+SOC single point with band energies (16 atoms, 3×3×3 k-mesh, with a search for the band edges over many further k-points): 11 s on 16 vCPUs (AMD EPYC).", "Together these used 13 vCPU-minutes."]}}